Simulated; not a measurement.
{"title": "Electromigration: the electrons' wind on Si as it jumps into a vacancy of W5Si3", "method": "Plane-wave PAW DFT, at 570 eV with a Fermi–Dirac smearing of 0.1 eV and no spin–orbit coupling, in a cell of 128 sites at the cold lattice. r²SCAN relaxed this named jump's ends, from shaken starts, and its path, by a nudged elastic band of five images that also tried three routes to the side, and searched its start and top for lower electronic states. Other routes through the crystal weren't searched here. On a spline through that band, and with no further relaxation, 11 images (half of them by symmetry) gave self-consistent Hamiltonians on 4×4×4 k-points, which the program projected on s, p and d orbitals on 2×2×2. The highest energy is that of a parabola through the top three. The wind is from our own script, and not from that program. It sets each Hamiltonian into the infinite crystal, solves for the scattered waves at the Fermi level (broadened by 0.06 eV) to all orders, fills them as a current would with one relaxation time for all, and sums their work on the atom and its yielding neighbours. Between images it interpolates the Hamiltonians by a cubic, and takes more points of that wherever the force peaks. PBEsol, RPBE and LAK take the same path, scaled to each one's own volume of the crystal, and start from the same spin state. This is a jump in the bulk, whereas atoms in a thin line mostly move along its boundaries and faces. LAK's energies aren't given.", "our tests": "From cells of 64 sites to ones of 108 or 125, r²SCAN's K changed by 1 to 11% for the own atoms of Al, Cu and Mo, by 9 µΩ·cm (over half of a value near zero) for Rh's, and by 40% for Ni in NiAl. From about 100 sites to twice as many, it changed by 7% for that jump and by 4% for one of Al in CuAl2. Twice as many images changed it by 2% or less for Mn in Cu and Nb in Al3Nb, by 3 and 12 µΩ·cm (17% and nearly all, of values near zero) for Ir in IrAl and Rh in RhSi, and by 6 to 48% for Co in Cu, Rh, Ir, W and Co2Si, whose electronic state seems to switch on the way. A band of 11 images changed it by at most 5% in five crooked jumps, and twice the broadening raised Mo's by 11%. On unrelaxed jumps in PBEsol, a rough second route through the program's own linear response gave the force at the top within about 15% in Cu and Al and 35% in Mo. The single relaxation time is untested, and matters most where electrons and holes nearly cancel.", "lab check": "This method missed its lab check. Against 14 firmly measured effective charges times resistivities, nearly all in noble or simple metals, the main method had the wrong sign in 1 (sodium, whose cold cell distorted), and erred by a factor of 1.7 on average, with a wrong sign counted as tenfold. Against 14 less certain ones it had the wrong sign in 4, and the factor was 3.3. In transition metals its sign was wrong in 3 of 4. Most measurements include the direct force, and laboratories differ severalfold. We found none for Ru, Mo, Rh, Ir, W or a compound.", "host": {"formula": "W5Si3", "structure": "W5Si3 type", "space group": "I4/mcm (140)", "a, b and c in r²SCAN, Å": [9.617, 9.617, 4.944]}, "jump": {"sites": "from the Si site 8h to another", "length, Å": 3.33, "in units of a, b and c": [-0.16, -0.16, -0.5], "its path, in r²SCAN": "With its copies this jump leads only along chains. By itself it then carries matter only that way, so K along the jump needn't be that of the drift."}, "result": {"about": "K is the current's work over the whole jump, divided by the jump's length, the charge e and the current density. It's negative where the atom is pushed along the electrons' flow, towards the anode, and K over the metal's resistivity is the wind's part of this jump's effective charge Z*. The field's direct force isn't in it. An element's measured Z* combines all the jumps that carry it through the crystal, and a solute's also has the flow of vacancies around it.", "the wind's coefficient K, in µΩ·cm, for a current along the jump": {"r²SCAN": 45, "PBEsol": 30, "RPBE": 38, "LAK": 54}, "K with the Fermi level 0.05 eV lower and higher, in r²SCAN": [33, 46], "direction": "As calculated, with the current along the jump, the wind pushes it against the electrons' flow in each method, and their range is 57% of their mean. K's real sign may be the opposite, since this method often had the wrong sign against the few, uncertain measurements in transition metals.", "K for other currents, over the jump's length in their direction, in r²SCAN": {"along c": 36, "across c": 58}, "the size of its mean force at 10 MA/cm², in r²SCAN, eV/µm": 0.045, "the highest energy over the start, with no current, eV": {"r²SCAN": 2.78, "PBEsol": 2.74, "RPBE": 2.49}, "rates": {"about": "The common logarithm of (kT/h) exp(−E/kT), per second, for this jump once the vacancy is there, with the highest energy as E. The prefactor is assumed, so it may be a power of ten or two off. In our tests, larger cells changed such barriers by up to 7%, or by up to about 2.5 powers of ten at 105 °C.", "105 °C": {"r²SCAN": -24.2, "PBEsol": -23.6, "RPBE": -20.3}, "400 °C": {"r²SCAN": -7.7, "PBEsol": -7.4, "RPBE": -5.5}}}, "along the path, in r²SCAN": {"the atom's progress along the jump at each image, Å": [0.07, 0.35, 0.64, 0.96, 1.3, 1.67, 2.03, 2.37, 2.69, 2.98, 3.26], "energy at each image, eV": [0.0, 0.22, 0.76, 1.62, 2.44, 2.78, 2.44, 1.62, 0.76, 0.22, 0.0], "K in each stretch between images, µΩ·cm": [17, 53, 54, 61, 47, 47, 61, 54, 53, 17], "its nearest atoms in r²SCAN, Å": {"at the start": ["2 W at 2.53", "2 W at 2.56", "1 W at 2.60", "1 W at 2.63", "2 W at 2.75", "2 W at 2.89"], "at the top": ["2 W at 2.33", "2 W at 2.39"]}, "the whole defect's resistivity, µΩ·cm per at.%": {"by our script, with Ziman's formula, along the jump": {"at the start": 25.9, "at the middle image": 70.9}}}, "series": ["The electrons' wind on the host atoms in conductors for wiring"], "structures, in r²SCAN": {"crystal": {"primitive vectors, Å": [[0.0, 0.0, -4.9441], [4.8084, -4.8084, -2.472], [-4.8084, -4.8084, 2.472]], "atoms, Å": ["Si 0 0 -3.7081", "Si 0 0 -1.236", "Si -1.6153 -6.4236 -2.472", "Si 1.6153 -6.4236 -4.9441", "Si -1.6153 -3.1931 0", "Si 1.6153 -3.1931 -2.472", "W -0.7242 -7.4662 0", "W 0.7242 -2.1505 -4.9441", "W 0 -4.8084 -1.236", "W 0 -4.8084 -3.7081", "W -2.6578 -4.0842 -2.472", "W 2.6578 -5.5325 -2.472", "W -0.7242 -2.1505 -2.472", "W -2.6578 -5.5325 0", "W 2.6578 -4.0842 -4.9441", "W 0.7242 -7.4662 -2.472"], "supercell, in primitive vectors": [[1, -2, 0], [1, 0, 2], [-2, 1, 1]]}, "the jump's two sites, Å": [[-1.6153, -6.4236, -2.472], [-3.1931, -8.0014, -4.9441]], "the atom and its nearest at the start, from its first site": ["Si -0.013 -0.013 -0.074", "W -2.48 -0.557 -0.011", "W -0.558 -2.48 -0.012", "W -1.045 2.33 -0.003", "W 2.331 -1.046 -0.003", "W 1.631 1.633 -1.235", "W 1.604 1.602 1.233", "W 0.875 -1.018 -2.472", "W -1.018 0.876 -2.472", "W 0.883 -1.042 2.471", "W -1.041 0.883 2.472", "Si -1.584 -1.584 2.452", "Si -3.187 1.59 -1.242", "Si 1.591 -3.187 -1.242", "Si 1.605 -3.187 1.233", "Si -3.187 1.605 1.233", "Si 3.223 0.001 -2.471", "Si 0.001 3.224 -2.473", "Si -0.002 3.227 2.466", "Si 3.226 -0.002 2.468", "W 1.632 1.632 -3.709"], "the atom and its nearest at the top, from its first site": ["Si -0.918 -0.66 -1.236", "W -0.999 1.124 -2.733", "W -2.702 -0.579 0.262", "W -0.55 -2.611 0.09", "W 1.033 -1.028 -2.564", "Si -3.133 1.554 -1.236", "W -0.994 2.241 -0.004", "W -3.82 -0.583 -2.468", "W -3.108 -3.112 -1.244", "W 1.532 1.533 -1.228", "W -0.597 -3.847 -2.472", "W 2.27 -0.981 0", "Si 1.594 -3.172 -1.236", "Si 0.009 -0.006 -4.918", "Si -1.572 -1.587 2.446", "W -2.472 -0.537 -4.964", "W -1.04 0.894 2.493", "W -3.091 -3.1 -3.688", "W 1.523 1.513 1.216", "Si -3.222 1.609 -3.737", "Si -3.187 1.644 1.265"]}, "run_times": ["r²SCAN relaxation of the perfect crystal (16 atoms): 97 s on 8 vCPUs (Intel Xeon).", "r²SCAN relaxations and nudged elastic band in the DFT code (127 atoms): 9,331 s on 16 vCPUs (Intel Xeon).", "r²SCAN single points along a jump, with their models in local orbitals, in the DFT code (127 atoms): 4,240 s on 32 vCPUs (Intel Xeon).", "PBEsol stresses of the perfect crystal, for its volume, in the DFT code (16 atoms): 224 s on 8 vCPUs (Intel Xeon).", "PBEsol single points along a jump, with their models in local orbitals, in the DFT code (127 atoms): 4,798 s on 32 vCPUs (Intel Xeon).", "RPBE stresses of the perfect crystal, for its volume, in the DFT code (16 atoms): 224 s on 8 vCPUs (Intel Xeon).", "RPBE single points along a jump, with their models in local orbitals, in the DFT code (127 atoms): 1,940 s on 32 vCPUs (AMD EPYC).", "LAK stresses of the perfect crystal, for its volume, in the DFT code (16 atoms): 201 s on 8 vCPUs (AMD EPYC).", "LAK single points along a jump, with their models in local orbitals, in the DFT code (127 atoms): 1,820 s on 32 vCPUs (AMD EPYC).", "r²SCAN residual resistivity in the DFT code (127 atoms): 521 s on 16 vCPUs (Intel Xeon)."]}